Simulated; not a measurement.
{"subject": "A step of wet etching: the In–As bond of In(OH)₂(H₂O)–AsH₂, attacked in water by OH⁻, with 4 further water molecules", "context": "The cluster is a free molecule that stands for one site of InAs, with no lattice to hold it. A metal starts with at most four neighbours here, fewer than it has in many solids, and so may react far more easily than its film. Its levels include its uptake of water, which is taken to be fast, so they aren't like for like with a nonmetal's. It can take up only the case's own few waters, which it shares with any second metal, so it may still have too few. The etchant is met in TMAH, KOH and ammonia baths. Clusters and etchants are crossed systematically, so this needn't be a workable etch, and one step's rate isn't a film's etch rate.", "cluster_smiles": "[OH][In:1]([OH])(<-[OH2])[AsH2:2]", "etchant_smiles": "[OH-:3]", "numbered_atoms": "1 is the centre, 2 leaves it, and 3 or an atom like it attacks. Protons on N, O, S and halogens are free to move, so the names are of the starting forms.", "total_charge": -1, "method": {"search": "A learned potential (OrbMol-v2), with a correction for the solvent that we fitted to DFT, searched at random for the complexes, intermediates and saddles, with protons passing directly or by way of the other molecules. It kept only paths on which the named etchant breaks the named bond, though a water may bind the centre too, and which leave the cluster's other bonds whole. So an attack by another of the molecules, on another bond or on a capping group may be faster. Most of that search ran on a quicker network that we taught to copy the potential, which then refined the lowest. A second search tried more of the waters on each metal, and other ways of sharing them and their protons, at the minima and saddles of the likelier paths, and a third did so again at those that then seemed to decide the barrier. DFT converged those that seemed clearly lower, and ωB97M-V chose among them. B3LYP-D4 binds each of a metal's ligands about 10 kJ/mol more weakly than ωB97M-V. That, and its liking for H₃O⁺, were then allowed for in choosing those forms, the paths and the side wells. All structures are closed shells, so no path by way of radicals, or of the solid's own electrons and holes, was searched.", "structures_and_vibrations": "B3LYP-D4 in PySCF, in a C-PCM continuum of water with SMD's radii (but at least 2 Å for metals), then converged the lowest candidates, followed each saddle downhill to both its ends by relaxations in short steps, and gave the vibrations, by differences of its forces. Its basis is def2-SVP on H to F, and def2-TZVP on heavier atoms without the main groups' f functions, with diffuse functions on N, chalcogens and halogens. Every structure, vibration and energy here is from DFT or beyond. ", "energies": "Final energies are single points by PySCF, in the def2-TZVPD basis with density fitting, in SMD's continuum of water at 25 °C, with SMD18's radii for Br and I and at least 2 Å for each metal. Elements past Kr have def2's scalar-relativistic core potentials, and there is no other relativity, no spin–orbit coupling and no counterpoise correction. The second continuum is C-PCM, with 1.2 times the van der Waals radii (1.32 Å for H, and at least 2.4 Å for metals) and no surface tensions. The values in a vacuum are on the same structures. There most ions with two or more negative charges don't bind their last electrons, which only the basis holds in. CCSD(T) is a composite estimate of its basis limit in a vacuum, with ωB97M-V's solvation energy added: Hartree–Fock in quadruple zeta, MP2's correlation extrapolated from triple and quadruple zeta (both by PySCF), and Psi4's DLPNO-CCSD(T) less its local MP2 in triple zeta, with its normal cut-offs, but for a tight one on pairs and looser ones on triples. The bases are jun-cc-pV(n+d)Z for H, B to F and Al to Cl, cc-pwCVnZ for the d block, and aug-cc-pwCVnZ less its highest diffuse shell for the heavier p block, with core potentials from Cu on. The d block's outer cores and the heavier p block's d shells are correlated, and other cores are frozen. On 14 small reactions of ours, the local approximation was 0.014 eV (0.6% of their mean size) from canonical CCSD(T) on average, and at most 0.04 eV (3%), and bound every complex a little too weakly.", "charges_and_bond_orders": "Charges, Wiberg's bond orders (both in intrinsic atomic orbitals) and frontier levels are ωB97M-V's in SMD. Atoms are numbered by their lines in that point's own structure, and angles are in degrees.", "free_energies": "A free energy adds to each method's energy the zero-point and thermal terms of a rigid rotor and harmonic oscillator, with Grimme's free-rotor entropy for soft modes, at 1 mol/L. Each state is the lowest arrangement that was found for it, with no symmetry number or entropy of conformers, so values are for one bond. Changes of conformer and of hydrogen bonds, the moves of protons away from an intermediate's centre or within the reactants' and products' complexes, and a metal's uptake of water are all taken to be fast.", "barriers_and_rates": "The barrier is the largest rise in free energy along the path, from the separate reactants, their complex, or any intermediate that is reached before that rise's top. B3LYP-D4, with estimated thermal terms, judges which minima off the path are so reached. But where such a minimum seemed deep enough to raise the barrier, and its way in lay within about 30 kJ/mol of that top, ωB97M-V at 25 °C settles it for all methods. Every method's barrier is along the path that is lowest by ωB97M-V, which needn't be its own lowest. Rates are Eyring's, with no tunnelling or recrossing. The continuum is that of pure water at 25 °C at every temperature, which is a rough stand-in for a hot or concentrated bath, and its own entropy is counted in the energy. Bringing molecules together costs a gas's entropy here, so a barrier from the separate reactants probably grows too fast with temperature, by roughly 15 kJ/mol in 100 K, and these rates give no reliable activation energy."}, "known_errors": "These calculations missed their check against measurements, in every method. On 31 measured rates of molecules in water, ωB97M-V's barriers are 13 kJ/mol (17%) off on average, which is over a hundredfold in rate. It orders 49 of 53 clearly different pairs of molecules' rates rightly, but its differences are about as far off as the measured ones are large. Against 19 etch rates of Si, Ge and their compounds, each taken as one site's barrier, it's 27 kJ/mol (30%) off, and orders only 16 of 21 clear pairs rightly, so it doesn't predict selectivities. Its 22 activation energies are 30 kJ/mol (51%) too low on average. No molecule tested an oxidation, fluoride's attack on Si, or any bond of Si or Ge but Si–O, and nothing tested HfO₂, ZrO₂, a low-k film or any III–V compound but AlN. For metals, ωB97M-V's barriers are 15 kJ/mol (29%) too low on average for eight exchanges on dissolved Al and Ga. Against nine etch rates of metals' oxides they are 44 (54%) too low, and order only 8 of 14 clear pairs rightly. Water's own path also runs in such a bath, so a barrier above water's doesn't mean that this etchant slows the step. In our own tests, three new searches in place of the one, with an earlier and less thorough way of following them up, moved 102 barriers by 4 kJ/mol (6%) on average, 13 of them by over 10, and by at most 26. Converging and vibrating the structures again in a triple-zeta basis on every atom moved 21 smaller cases' barriers by 1.2 kJ/mol (1.4%) on average, and by at most 4. The forces leave out the grid's response. Adding it, on a finer grid, moved 34 structures' free energies by 0.3 kJ/mol on average (0.4% of a typical barrier), and by at most 3.", "separate_reactants": {"about": "The zero of every level is the cluster alone at 1 mol/L, and the etchant together with its waters at 1 mol/L, each in the continuum. Its metal has taken up no more water there, so the other levels include any that it then binds. The etchant's waters are arranged as in a further search, for forms with fewer hydrogen bonds, whose softer vibrations lower the free energy. ", "cluster": {"centre": "In2", "centre's_charge": 1.33, "centre's_neighbours": [{"atoms": "In2–As5", "group": "AsH₂, which leaves", "length_ang": 2.59, "bond_order": 0.94, "charge": -0.16}, {"atoms": "In2–O1", "group": "OH", "length_ang": 2.078, "bond_order": 0.55, "charge": -1.02, "hydrogen_bonds_accepted": 0, "angle_from_the_leaving_atom": 128}, {"atoms": "In2–O3", "group": "OH₂", "length_ang": 2.346, "bond_order": 0.23, "charge": -0.73, "hydrogen_bonds_accepted": 0, "angle_from_the_leaving_atom": 106}, {"atoms": "In2–O4", "group": "OH", "length_ang": 2.08, "bond_order": 0.55, "charge": -1.02, "hydrogen_bonds_accepted": 0, "angle_from_the_leaving_atom": 128}], "highest_filled_eV": -8.872, "lowest_empty_eV": 0.272}, "etchant_with_its_waters": {"molecules": "OH⁻ + 4 H₂O", "highest_filled_eV": -9.997}}, "mechanism": "hydrolysis, in which the metal's uptake of water isn't counted as a step of its own", "lowest_path_found": [{"point": "the reactants' complex", "molecules": "AsInH₅O₃⁻ + 5 H₂O", "free_energy_at_25_C_kJ_per_mol": {"ωB97M-V": -34.7, "PBE0-D3(BJ)": -40.2, "r²SCAN-D4": -41.4, "LC-ωPBE-D3(BJ)": -31.5, "ωB97M-V in C-PCM": -63.7}, "energy_without_thermal_terms_by_ωB97M-V_kJ_per_mol": -116.5, "centre": "In2", "centre's_charge": 1.3, "centre's_neighbours": [{"atoms": "In2–As5", "group": "AsH₂, which leaves", "length_ang": 2.604, "bond_order": 0.92, "charge": -0.19}, {"atoms": "In2–O1", "group": "OH", "length_ang": 2.115, "bond_order": 0.48, "charge": -0.96, "hydrogen_bonds_accepted": 1, "angle_from_the_leaving_atom": 121}, {"atoms": "In2–O3", "group": "OH", "length_ang": 2.124, "bond_order": 0.46, "charge": -0.92, "hydrogen_bonds_accepted": 2, "angle_from_the_leaving_atom": 117}, {"atoms": "In2–O6", "group": "OH", "length_ang": 2.122, "bond_order": 0.48, "charge": -0.95, "hydrogen_bonds_accepted": 1, "angle_from_the_leaving_atom": 117}]}, {"point": "saddle 1", "what": "Between the two ends of its descents, In2–As5 breaks.", "unstable_mode_per_cm": "33i", "that_mode_mostly_changes": ["In2–As5"], "free_energy_at_25_C_kJ_per_mol": {"ωB97M-V": 68.4, "PBE0-D3(BJ)": 73.3, "r²SCAN-D4": 60.8, "LC-ωPBE-D3(BJ)": 73.4, "ωB97M-V in C-PCM": 35.7}, "energy_without_thermal_terms_by_ωB97M-V_kJ_per_mol": -13.4, "centre": "In2", "centre's_charge": 1.53, "centre's_neighbours": [{"atoms": "In2–As5", "group": "AsH₂, which leaves", "length_ang": 3.785, "bond_order": 0.12, "charge": -0.63}, {"atoms": "In2–O1", "group": "OH", "length_ang": 2.089, "bond_order": 0.53, "charge": -0.96, "hydrogen_bonds_accepted": 1, "angle_from_the_leaving_atom": 156}, {"atoms": "In2–O3", "group": "OH", "length_ang": 2.079, "bond_order": 0.52, "charge": -0.94, "hydrogen_bonds_accepted": 1, "angle_from_the_leaving_atom": 76}, {"atoms": "In2–O4", "group": "OH₂", "length_ang": 2.323, "bond_order": 0.26, "charge": -0.76, "hydrogen_bonds_accepted": 0, "angle_from_the_leaving_atom": 115}, {"atoms": "In2–O6", "group": "OH₂", "length_ang": 2.33, "bond_order": 0.25, "charge": -0.75, "hydrogen_bonds_accepted": 0, "angle_from_the_leaving_atom": 59}, {"atoms": "In2–O10", "group": "OH", "length_ang": 2.081, "bond_order": 0.53, "charge": -0.94, "hydrogen_bonds_accepted": 1, "angle_from_the_leaving_atom": 72}]}, {"point": "intermediate 1", "what": "an intermediate with the bond broken, and no new group other than water on the metal", "molecules": "InH₉O₆ + AsH₂⁻ + 2 H₂O", "free_energy_at_25_C_kJ_per_mol": {"ωB97M-V": 56.4, "PBE0-D3(BJ)": 66.4, "r²SCAN-D4": 48.0, "LC-ωPBE-D3(BJ)": 62.6, "ωB97M-V in C-PCM": 30.7}, "energy_without_thermal_terms_by_ωB97M-V_kJ_per_mol": -23.7, "centre": "In2", "centre's_charge": 1.54, "centre's_neighbours": [{"atoms": "In2–As5", "group": "AsH₂, which leaves", "length_ang": 4.595, "bond_order": 0.03, "charge": -0.64}, {"atoms": "In2–O1", "group": "OH", "length_ang": 2.13, "bond_order": 0.46, "charge": -0.96, "hydrogen_bonds_accepted": 1, "angle_from_the_leaving_atom": 119}, {"atoms": "In2–O3", "group": "OH", "length_ang": 2.133, "bond_order": 0.46, "charge": -0.96, "hydrogen_bonds_accepted": 1, "angle_from_the_leaving_atom": 114}, {"atoms": "In2–O4", "group": "OH₂", "length_ang": 2.318, "bond_order": 0.26, "charge": -0.74, "hydrogen_bonds_accepted": 0, "angle_from_the_leaving_atom": 50}, {"atoms": "In2–O6", "group": "OH", "length_ang": 2.104, "bond_order": 0.52, "charge": -1.03, "hydrogen_bonds_accepted": 0, "angle_from_the_leaving_atom": 115}, {"atoms": "In2–O7", "group": "OH₂", "length_ang": 2.327, "bond_order": 0.25, "charge": -0.74, "hydrogen_bonds_accepted": 0, "angle_from_the_leaving_atom": 44}, {"atoms": "In2–O10", "group": "OH₂", "length_ang": 2.314, "bond_order": 0.26, "charge": -0.74, "hydrogen_bonds_accepted": 0, "angle_from_the_leaving_atom": 49}]}, {"point": "saddle 2", "what": "Between the two ends of its descents, H21 moves from O8 to As5.", "unstable_mode_per_cm": "1255i", "that_mode_mostly_changes": ["O8–H21", "As5–H21"], "free_energy_at_25_C_kJ_per_mol": {"ωB97M-V": 74.4, "PBE0-D3(BJ)": 74.0, "r²SCAN-D4": 56.4, "LC-ωPBE-D3(BJ)": 73.6, "ωB97M-V in C-PCM": 44.9}, "energy_without_thermal_terms_by_ωB97M-V_kJ_per_mol": 1.8, "centre": "In2", "centre's_charge": 1.55, "centre's_neighbours": [{"atoms": "In2–As5", "group": "AsH₃, which leaves", "length_ang": 4.072, "bond_order": 0.05, "charge": -0.37}, {"atoms": "In2–O1", "group": "OH", "length_ang": 2.095, "bond_order": 0.51, "charge": -0.96, "hydrogen_bonds_accepted": 1, "angle_from_the_leaving_atom": 66}, {"atoms": "In2–O3", "group": "OH₂", "length_ang": 2.359, "bond_order": 0.24, "charge": -0.76, "hydrogen_bonds_accepted": 0, "angle_from_the_leaving_atom": 124}, {"atoms": "In2–O4", "group": "OH", "length_ang": 2.113, "bond_order": 0.45, "charge": -0.91, "hydrogen_bonds_accepted": 2, "angle_from_the_leaving_atom": 76}, {"atoms": "In2–O6", "group": "OH", "length_ang": 2.071, "bond_order": 0.58, "charge": -1.0, "hydrogen_bonds_accepted": 0, "angle_from_the_leaving_atom": 144}, {"atoms": "In2–O8", "group": "OH", "length_ang": 2.196, "bond_order": 0.36, "charge": -0.85, "hydrogen_bonds_accepted": 1, "angle_from_the_leaving_atom": 48}], "other_changing_bonds": [{"atoms": "As5–H21", "length_ang": 1.803, "bond_order": 0.55}, {"atoms": "O8–H21", "length_ang": 1.273, "bond_order": 0.38}]}, {"point": "the products' complex", "molecules": "InH₄O₄⁻ + AsH₃ + 4 H₂O", "free_energy_at_25_C_kJ_per_mol": {"ωB97M-V": 9.4, "PBE0-D3(BJ)": 18.5, "r²SCAN-D4": 9.7, "LC-ωPBE-D3(BJ)": 6.9, "ωB97M-V in C-PCM": -0.9}, "energy_without_thermal_terms_by_ωB97M-V_kJ_per_mol": -59.8, "centre": "In2", "centre's_charge": 1.57, "centre's_neighbours": [{"atoms": "In2–As5", "group": "AsH₃, which leaves", "length_ang": 4.098, "bond_order": 0.03, "charge": 0.12}, {"atoms": "In2–O1", "group": "OH", "length_ang": 2.08, "bond_order": 0.53, "charge": -0.96, "hydrogen_bonds_accepted": 1}, {"atoms": "In2–O3", "group": "OH", "length_ang": 2.097, "bond_order": 0.48, "charge": -0.91, "hydrogen_bonds_accepted": 2}, {"atoms": "In2–O4", "group": "OH", "length_ang": 2.069, "bond_order": 0.59, "charge": -1.0, "hydrogen_bonds_accepted": 0}, {"atoms": "In2–O10", "group": "OH", "length_ang": 2.083, "bond_order": 0.54, "charge": -0.95, "hydrogen_bonds_accepted": 1}]}], "barrier": {"at_25_C_kJ_per_mol": {"ωB97M-V": 109.1, "PBE0-D3(BJ)": 114.2, "r²SCAN-D4": 102.2, "LC-ωPBE-D3(BJ)": 105.1, "ωB97M-V in C-PCM": 108.6}, "range_over_the_methods_kJ_per_mol": 12.0, "that_range_as_percent_of_ωB97M-V's_barrier": 11, "by_ωB97M-V_it_runs": "from the reactants' complex to saddle 2", "its_parts_by_ωB97M-V_kJ_per_mol": {"energy_in_a_vacuum": 93.1, "the_continuum": 25.2, "zero_point_energy": -13.2, "thermal_enthalpy": -1.9, "minus_T_times_entropy": 5.9}, "the_same_rise_by_the_structures'_B3LYP-D4_kJ_per_mol": 127.0}, "rates": [{"celsius": 25, "barrier_by_ωB97M-V_kJ_per_mol": 109.1, "log10_of_the_rate_per_second_with_1_mol_per_L_of_etchant": {"ωB97M-V": -6.3, "PBE0-D3(BJ)": -7.2, "r²SCAN-D4": -5.1, "LC-ωPBE-D3(BJ)": -5.6, "ωB97M-V in C-PCM": -6.2}}, {"celsius": 80, "barrier_by_ωB97M-V_kJ_per_mol": 109.8, "log10_of_the_rate_per_second_with_1_mol_per_L_of_etchant": {"ωB97M-V": -3.4, "PBE0-D3(BJ)": -4.1, "r²SCAN-D4": -2.3, "LC-ωPBE-D3(BJ)": -2.8, "ωB97M-V in C-PCM": -3.3}}], "another_path": {"mechanism": "hydrolysis, in which the metal's uptake of water isn't counted as a step of its own", "points": ["the reactants' complex", {"point": "saddle 3", "what": "Between the two ends of its descents, H25 moves from O10 to As5.", "unstable_mode_per_cm": "256i", "that_mode_mostly_changes": ["O10–H25"], "free_energy_at_25_C_kJ_per_mol": {"ωB97M-V": 90.4, "PBE0-D3(BJ)": 81.7, "r²SCAN-D4": 77.7, "LC-ωPBE-D3(BJ)": 76.2, "ωB97M-V in C-PCM": 94.5}, "energy_without_thermal_terms_by_ωB97M-V_kJ_per_mol": 16.4, "centre": "In2", "centre's_charge": 1.43, "centre's_neighbours": [{"atoms": "In2–As5", "group": "AsH₃, which leaves", "length_ang": 2.609, "bond_order": 0.7, "charge": 0.2}, {"atoms": "In2–O1", "group": "OH", "length_ang": 2.098, "bond_order": 0.49, "charge": -0.93, "hydrogen_bonds_accepted": 2, "angle_from_the_leaving_atom": 103}, {"atoms": "In2–O3", "group": "OH", "length_ang": 2.073, "bond_order": 0.59, "charge": -1.0, "hydrogen_bonds_accepted": 0, "angle_from_the_leaving_atom": 121}, {"atoms": "In2–O4", "group": "OH", "length_ang": 2.094, "bond_order": 0.52, "charge": -0.96, "hydrogen_bonds_accepted": 1, "angle_from_the_leaving_atom": 107}], "other_changing_bonds": [{"atoms": "As5–H25", "length_ang": 1.568, "bond_order": 0.82}, {"atoms": "O10–H25", "length_ang": 1.639, "bond_order": 0.14}]}, {"point": "intermediate 2", "what": "an intermediate with the bond whole, and no new group other than water on the metal", "molecules": "AsInH₇O₄⁻ + 4 H₂O", "free_energy_at_25_C_kJ_per_mol": {"ωB97M-V": 21.9, "PBE0-D3(BJ)": 30.8, "r²SCAN-D4": 19.7, "LC-ωPBE-D3(BJ)": 17.2, "ωB97M-V in C-PCM": 10.6}, "energy_without_thermal_terms_by_ωB97M-V_kJ_per_mol": -49.9, "centre": "In2", "centre's_charge": 1.46, "centre's_neighbours": [{"atoms": "In2–As5", "group": "AsH₃, which leaves", "length_ang": 2.948, "bond_order": 0.37, "charge": 0.25}, {"atoms": "In2–O1", "group": "OH", "length_ang": 2.145, "bond_order": 0.44, "charge": -0.94, "hydrogen_bonds_accepted": 2, "angle_from_the_leaving_atom": 176}, {"atoms": "In2–O3", "group": "OH", "length_ang": 2.114, "bond_order": 0.46, "charge": -0.92, "hydrogen_bonds_accepted": 2, "angle_from_the_leaving_atom": 85}, {"atoms": "In2–O4", "group": "OH", "length_ang": 2.088, "bond_order": 0.56, "charge": -1.01, "hydrogen_bonds_accepted": 0, "angle_from_the_leaving_atom": 84}, {"atoms": "In2–O10", "group": "OH", "length_ang": 2.107, "bond_order": 0.49, "charge": -0.95, "hydrogen_bonds_accepted": 1, "angle_from_the_leaving_atom": 82}]}, {"point": "saddle 4", "what": "Between the two ends of its descents, In2–As5 breaks.", "unstable_mode_per_cm": "42i", "that_mode_mostly_changes": ["In2–As5"], "free_energy_at_25_C_kJ_per_mol": {"ωB97M-V": 16.4, "PBE0-D3(BJ)": 28.1, "r²SCAN-D4": 19.3, "LC-ωPBE-D3(BJ)": 15.1, "ωB97M-V in C-PCM": -1.4}, "energy_without_thermal_terms_by_ωB97M-V_kJ_per_mol": -47.5, "note": "By ωB97M-V, with the thermal terms, it lies under a neighbouring minimum, and so is no barrier from that side.", "centre": "In2", "centre's_charge": 1.54, "centre's_neighbours": [{"atoms": "In2–As5", "group": "AsH₃, which leaves", "length_ang": 3.633, "bond_order": 0.13, "charge": 0.15}, {"atoms": "In2–O1", "group": "OH", "length_ang": 2.101, "bond_order": 0.49, "charge": -0.93, "hydrogen_bonds_accepted": 2, "angle_from_the_leaving_atom": 169}, {"atoms": "In2–O3", "group": "OH", "length_ang": 2.09, "bond_order": 0.49, "charge": -0.93, "hydrogen_bonds_accepted": 2, "angle_from_the_leaving_atom": 74}, {"atoms": "In2–O4", "group": "OH", "length_ang": 2.069, "bond_order": 0.59, "charge": -1.0, "hydrogen_bonds_accepted": 0, "angle_from_the_leaving_atom": 79}, {"atoms": "In2–O10", "group": "OH", "length_ang": 2.083, "bond_order": 0.53, "charge": -0.94, "hydrogen_bonds_accepted": 1, "angle_from_the_leaving_atom": 70}]}, "the products' complex"], "barrier_at_25_C_kJ_per_mol": {"ωB97M-V": 125.1, "PBE0-D3(BJ)": 122.0, "r²SCAN-D4": 119.1, "LC-ωPBE-D3(BJ)": 107.7, "ωB97M-V in C-PCM": 158.2}}, "net_reaction": {"about": "That bond's reaction with the neutral reagent, between separate molecules in the continuum with no explicit water, each at 1 mol/L but for water, which is pure. Against eight measured equilibria, ωB97M-V's net reactions are 28 kJ/mol (109%) too favourable for the four in which HF replaces a borate's OH, and 6 (47%) off on average for the rest.", "smiles": "O + [OH][In]([OH])(<-[OH2])[AsH2] >> [AsH3] + [OH][In]([OH])([OH])<-[OH2]", "free_energy_at_25_C_kJ_per_mol": {"ωB97M-V": 39.3, "PBE0-D3(BJ)": 50.1, "r²SCAN-D4": 41.3, "LC-ωPBE-D3(BJ)": 35.0, "CCSD(T)": 39.5, "ωB97M-V in C-PCM": 41.1}, "energy_without_thermal_terms_by_ωB97M-V_kJ_per_mol": 62.0}, "other_saddles_or_held_points": {"about": "These are the structures' own B3LYP-D4 energies, with no thermal terms, above the reactants' complex. None is on the paths above.", "list": [{"between": ["the reactants' complex", "the products' complex"], "is_a_saddle": true, "energy_kJ_per_mol": 151.8, "changing_bonds_ang": ["In–As 3.96", "O–H 1.26", "As–H 1.82"]}]}, "starts_in_the_search": 9407, "series": ["In(OH)₂(H₂O) bound to an element of group V, in which what changes is the group that leaves", "M(OH)₂(H₂O)–AsH₂, in which what changes is the element M", "In(OH)₂(H₂O)–AsH₂ with each etchant"], "structures_ang": {"the separate cluster": ["O -0.539 2.284 -0.703", "In -0.107 0.570 0.389", "O -0.529 -0.839 -1.438", "O -1.982 0.349 1.265", "As 2.180 -0.184 1.342", "H 0.273 2.638 -1.095", "H -0.407 -1.780 -1.226", "H -1.444 -0.767 -1.762", "H -1.946 -0.334 1.951", "H 2.767 -0.292 -0.064", "H 1.734 -1.646 1.341"], "the reactants' complex": ["O 1.742 1.285 1.144", "In 0.971 1.413 -0.821", "O -1.103 1.437 -0.365", "O -2.201 -2.268 0.428", "As 1.845 3.213 -2.488", "O 1.182 -0.623 -1.381", "O 0.560 -2.537 0.271", "O 0.809 -0.820 2.478", "O -2.420 -0.478 -1.785", "O -1.774 0.079 1.874", "H 2.703 1.402 1.135", "H -1.461 2.334 -0.440", "H -1.252 -2.510 0.336", "H -2.165 -1.467 1.004", "H 3.249 3.169 -1.887", "H 1.414 4.352 -1.566", "H 0.772 -0.771 -2.246", "H 1.106 -3.311 0.070", "H 0.818 -1.824 -0.404", "H 1.223 -0.042 2.004", "H 0.785 -1.525 1.795", "H -1.954 0.269 -1.327", "H -2.405 -1.190 -1.110", "H -0.894 -0.220 2.203", "H -1.550 0.633 1.077"], "saddle 1": ["O -1.170 -1.998 0.008", "In 0.185 -0.451 -0.357", "O -0.835 1.021 -1.411", "O -0.483 0.567 1.621", "As 2.909 1.367 -2.255", "O 0.983 -1.284 -2.382", "O -3.228 1.539 -0.389", "O -2.981 -0.568 1.421", "O 1.564 -0.419 3.134", "O 1.999 -0.881 0.568", "H -1.414 -2.437 -0.820", "H -0.226 1.746 -1.621", "H 0.114 0.256 2.347", "H -1.392 0.222 1.804", "H 3.894 0.853 -1.195", "H 2.043 2.050 -1.189", "H 1.674 -0.550 -2.514", "H -3.864 1.436 -1.112", "H -2.328 1.396 -0.808", "H -2.441 -1.199 0.873", "H -3.208 0.153 0.788", "H 1.879 -0.585 2.196", "H 1.498 -2.099 -2.251", "H 2.688 -0.412 0.065", "H 2.140 0.278 3.481"], "intermediate 1": ["O -2.090 -1.430 -0.142", "In -0.293 -0.613 -0.940", "O -1.055 0.729 -2.412", "O -0.567 1.041 0.661", "As 2.763 1.277 1.923", "O 0.435 -2.189 -2.129", "O 1.706 0.557 -1.169", "O -1.292 -2.303 2.201", "O -1.231 2.985 -1.093", "O 0.899 -1.541 0.813", "H -1.714 -1.985 1.340", "H -1.928 0.424 -2.700", "H -0.769 1.882 0.170", "H 0.295 1.193 1.113", "H 2.617 0.028 2.801", "H 1.578 1.963 2.615", "H 0.184 -2.020 -3.049", "H 2.066 0.767 -0.252", "H 2.383 0.003 -1.592", "H -2.376 -2.171 -0.697", "H -1.590 -1.678 2.880", "H -0.496 3.556 -1.363", "H 1.432 -0.829 1.239", "H 0.227 -1.827 1.488", "H -1.186 2.181 -1.705"], "saddle 2": ["O 1.818 -0.224 -0.993", "In 0.850 0.742 0.594", "O 0.075 2.168 -1.119", "O -1.211 0.425 0.931", "As 0.432 -3.309 0.584", "O 1.762 2.330 1.559", "O -1.994 -1.253 -1.023", "O 1.331 -0.790 2.092", "O -2.349 2.664 0.093", "O -0.173 -0.020 -2.787", "H 2.009 -1.134 -0.716", "H -0.799 2.514 -0.811", "H 0.633 -0.214 -2.231", "H -1.356 0.017 1.798", "H 1.657 -3.394 -0.330", "H 0.948 -4.417 1.503", "H 1.718 3.114 0.991", "H -1.550 -2.088 -0.787", "H -1.743 -0.640 -0.276", "H 2.290 -0.857 2.232", "H 1.006 -1.885 1.529", "H -2.031 1.830 0.544", "H -2.301 3.356 0.769", "H -0.134 1.542 -1.857", "H -0.889 -0.478 -2.289"], "the products' complex": ["O 1.045 -1.195 -1.371", "In -0.065 0.564 -1.332", "O -0.237 1.252 0.642", "O 0.544 2.076 -2.606", "As 3.845 1.299 -0.346", "O -0.162 -2.689 0.547", "O 0.778 -0.686 2.317", "O -2.507 0.662 1.918", "O -2.712 -1.571 0.221", "O -1.916 -0.164 -1.947", "H 1.957 -0.981 -1.117", "H 0.129 2.146 0.721", "H 1.421 2.372 -2.319", "H -2.246 0.431 2.822", "H 3.241 0.128 0.421", "H 3.548 0.673 -1.704", "H 0.317 -2.205 -0.178", "H 0.479 -1.469 1.803", "H 0.477 0.069 1.755", "H 2.538 2.085 -0.330", "H -2.485 -1.080 -0.615", "H -2.713 -0.860 0.901", "H -1.090 -2.365 0.466", "H -1.660 0.942 1.470", "H -2.525 0.567 -2.136"], "saddle 3": ["O 1.109 1.864 0.210", "In 1.284 0.601 -1.456", "O 3.007 1.229 -2.423", "O -0.378 0.834 -2.708", "As 1.110 -1.786 -0.417", "O -2.516 0.578 -1.047", "O -1.329 1.318 1.339", "O 1.687 0.289 2.432", "O -2.511 -1.909 0.327", "O -0.625 -1.169 2.143", "H 1.404 2.767 0.019", "H 3.073 0.784 -3.281", "H -1.763 0.677 -1.689", "H -2.145 0.915 -0.195", "H 2.464 -2.384 -0.167", "H 0.495 -2.777 -1.359", "H -0.355 1.709 -3.124", "H -1.131 0.421 1.724", "H -0.464 1.607 0.954", "H 0.861 -0.262 2.386", "H 1.583 0.914 1.679", "H -1.839 -1.662 1.021", "H -2.555 -1.114 -0.246", "H -0.766 -1.685 2.951", "H 0.300 -1.759 0.926"], "intermediate 2": ["O 1.894 0.080 -1.457", "In 0.241 1.020 -0.465", "O -1.100 -0.467 -1.144", "O 0.258 2.876 -1.421", "As -2.087 2.110 0.978", "O 2.116 -2.309 -0.176", "O 0.365 -1.102 -3.383", "O -0.432 -0.863 2.883", "O -0.609 -2.474 0.596", "O 1.015 0.861 1.487", "H 2.673 0.655 -1.456", "H -2.012 -0.148 -1.062", "H 0.968 2.870 -2.082", "H 0.140 -1.229 3.574", "H -1.947 3.293 1.913", "H -2.841 1.206 1.928", "H 2.095 -1.434 -0.646", "H -0.363 -0.975 -2.731", "H 1.108 -0.687 -2.881", "H -3.288 2.618 0.210", "H -0.578 -1.993 1.454", "H -0.854 -1.766 -0.060", "H 1.188 -2.434 0.122", "H 0.141 -0.196 2.393", "H 1.908 0.488 1.424"], "saddle 4": ["O 2.120 -0.073 -1.535", "In 0.544 0.967 -0.614", "O -0.999 -0.310 -1.210", "O 0.406 2.919 -1.286", "As -2.456 2.107 1.090", "O 2.159 -2.441 -0.146", "O 0.461 -1.371 -3.329", "O -0.486 -0.910 2.752", "O -0.612 -2.447 0.417", "O 0.861 0.973 1.445", "H 2.919 0.469 -1.607", "H -1.848 0.108 -0.998", "H 0.630 2.943 -2.229", "H 0.111 -1.280 3.419", "H -1.905 3.330 1.814", "H -2.925 1.440 2.377", "H 2.226 -1.591 -0.648", "H -0.275 -1.094 -2.739", "H 1.229 -0.965 -2.866", "H -3.807 2.761 0.824", "H -0.601 -2.004 1.296", "H -0.811 -1.701 -0.210", "H 1.202 -2.507 0.070", "H 0.047 -0.193 2.294", "H 1.809 0.869 1.620"]}, "run_times": ["search by a learned potential (OrbMol-v2) plus a model of solvation (25 atoms): 706 s on 32 vCPUs (AMD EPYC).", "convergence of saddles, with the descents to their ends, by B3LYP-D4 in C-PCM water, in PySCF, 6 runs (25 atoms): 674 to 1,190 s each on 8 vCPUs (AMD EPYC, Intel Xeon).", "relaxation of the lowest candidates by B3LYP-D4 in C-PCM water, in PySCF, 5 runs (25 atoms): 398 to 524 s each on 8 vCPUs (AMD EPYC).", "search by a learned potential (OrbMol-v2) plus a model of solvation, 5 runs (11 to 25 atoms): 110 to 1,284 s each on 16 vCPUs (AMD EPYC).", "vibrations by B3LYP-D4 in C-PCM water, in PySCF, 10 runs (25 atoms): 658 to 1,123 s each on 16 vCPUs (AMD EPYC, Intel Xeon).", "def2-TZVPD single points in PySCF, in four functionals in SMD water, and in ωB97M-V also in C-PCM and a vacuum, 16 runs (3 to 25 atoms): 18 to 1,411 s each on 4 vCPUs (AMD EPYC, Intel Xeon).", "relaxation of the lowest candidates by B3LYP-D4 in C-PCM water, in PySCF, 5 runs (3 to 14 atoms): 17 to 184 s each on 4 vCPUs (AMD EPYC, Intel Xeon).", "vibrations by B3LYP-D4 in C-PCM water, in PySCF, 5 runs (3 to 14 atoms): 7 to 258 s each on 4 vCPUs (AMD EPYC, Intel Xeon).", "search by a learned potential (OrbMol-v2) plus a model of solvation, with no result as it stopped with an error: 64 s on 16 vCPUs (AMD EPYC).", "search by a learned potential (OrbMol-v2) plus a model of solvation, 3 runs (3 to 10 atoms): 10 to 211 s each on 4 vCPUs (AMD EPYC)."]}